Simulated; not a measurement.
{"material": "amorphous SiO₂/largely crystalline HfO₂ with an oxide layer of 50% U and 50% Zr", "family": "dipole layers between amorphous silica and largely crystalline hafnia", "design": {"dopant": "U", "codopant": "Zr", "share": 50}, "added_cations_1e14_per_cm2": {"U": 3.63, "Zr": 3.63}, "method": "Learned potentials made this structure. NEP89 quenched the two films, and PET-MAD relaxed them, and then, with every mass set to 25 u, melted the middle of the stack at 5000 K, held it at 3200 K for 4.5 ps, cooled it to 1400 K in 9 ps and then to 100 K, and relaxed it. r²SCAN at 500 eV (PAW, Γ point, dipole correction) then relaxed it for up to 12 steps, towards 0.12 eV/Å. Atoms tagged 0 stayed where the potentials put them, and those tagged 2 moved as one body. The undoped stacks' and crystalline oxides' values were calculated beforehand in the DFT code, with the same PAW files. A threshold shift is the vacuum step of a blank, which is the same stack with a layer of HfO₂, less this stack's.", "check_against_measurements": "This method missed its check: for six elements, differences between mean shifts were 0.32 V off, where 0.25 was allowed and predicting no change gives 0.44. That supports a large change's direction, and not its size. The other quantities are unchecked. No measured shift was compared for U. No measured shift was compared for Zr.", "limits": "There is no silicon channel, gate metal or fixed charge, and the layer was put at the interface by hand. The potentials have no explicit long-range electrostatics. PET-MAD's energies favour large dipoles more than r²SCAN's do, so it probably exaggerates differences between layers. The slab's free faces can set its gap. The melt's height is fixed by an assumed volume for each oxide, which the added thickness mostly repeats.", "note": "This is one small glass. Its step scatters from glass to glass by 0.6 to 1.2 V, depending on the layer, so only the mean of many is a prediction. A state's shares are as the DFT code divides it among the atoms, and another division would give other shares.", "zero_of_the_shifts": "The blank only adds HfO₂ to HfO₂, which should shift nothing, yet its vacuum step lies 0.26 ± 0.05 V from that of the stack with no layer, for an unknown cause. So the zero of these shifts is unsure by about that much, and those from the blank were mostly more negative than the measured ones. This layer's mean shift is negative from the blank and positive from the stack with no layer, so the calculation doesn't show which way it moves a threshold.", "threshold_shift_of_all_cells_V": {"mean": -0.184, "standard_error": 0.067, "cells": 123, "mean_from_the_stack_with_no_layer": 0.084}, "r2SCAN": {"vacuum_step_hafnia_less_silica_eV": -1.107, "slab_gap_eV": 1.234, "highest_filled_state_shares": {"Si": 0.0, "O": 0.95, "Hf": 0.05, "U": 0.0, "Zr": 0.0}, "lowest_empty_state_shares": {"Si": 0.0, "O": 0.09, "Hf": 0.0, "U": 0.91, "Zr": 0.0}, "threshold_shift_V": -0.312, "largest_force_left_eV_per_angstrom": 0.037, "dopants": {"U": {"effective_coordination_number": 3.82, "oxygen_bond_angstrom": 1.972, "share_of_its_oxygens_on_Si": 0.18, "share_of_its_oxygens_on_Hf": 0.65}, "Zr": {"effective_coordination_number": 4.88, "oxygen_bond_angstrom": 2.064, "share_of_its_oxygens_on_Si": 0.68, "share_of_its_oxygens_on_Hf": 0.37}}, "Si_O_Si_bridges": 37, "oxygens_on_one_Si": 22, "O_O_bonds": 0}, "structure_from_the_learned_potentials": {"cell_angstrom": [10.5, 10.5, 30.0], "elements": "Si O O Si Si Si Si O O Si Si O Si O O O O O O Si O O Si O O O O Si O Si O Si O O O O O O Si O O O Si O Si O Si Si O Si O Si Si O O Si O O O O O O O Si O Si O O O O O O O O O Hf Hf Hf O O O Hf O Hf O Hf O Hf Hf Hf O O O Hf O O Hf Hf O O Hf Hf O O O Hf O O Hf O O Hf O O O O O Hf Hf O O Hf O O Hf O O Hf Hf O O O O O O O O O O O Hf O O O O O O O O U O Zr Zr O O O O U O O O O U O O U Zr O O Zr O O", "tags": "0001100000110101011101100110010111110111010011111000110111100100101010101212122222122221221121121121212111221112112121221122122221112112112111221111111111111111111111111111", "positions_angstrom": [[0.76, 0.581, 5.943], [4.452, 4.374, 8.109], [8.65, 3.185, 6.832], [1.266, 5.119, 12.849], [8.006, 7.07, 10.714], [4.683, 7.5, 6.643], [5.706, 1.906, 6.036], [0.191, 9.733, 6.65], [2.17, 0.05, 5.291], [8.631, 1.666, 6.243], [3.951, 6.201, 14.003], [4.258, 7.749, 10.51], [9.533, 9.768, 7.792], [1.657, 2.698, 17.877], [4.379, 6.017, 6.03], [7.531, 7.281, 14.147], [1.183, 1.844, 6.868], [2.519, 9.594, 9.605], [7.574, 5.962, 11.84], [7.48, 4.376, 15.88], [5.341, 3.475, 5.771], [5.571, 10.217, 9.508], [4.717, 3.169, 15.601], [3.704, 10.429, 7.546], [3.813, 7.754, 7.999], [3.895, 9.87, 12.238], [9.604, 7.082, 10.451], [9.352, 4.511, 7.436], [2.787, 3.875, 6.132], [8.856, 8.038, 14.762], [4.206, 8.718, 5.652], [7.044, 5.962, 13.365], [10.378, 10.001, 9.14], [2.188, 0.175, 16.602], [5.846, 6.983, 18.31], [0.969, 7.837, 17.529], [7.197, 1.58, 5.493], [3.75, 4.001, 10.64], [3.608, 3.422, 9.13], [7.474, 8.512, 11.194], [8.646, 0.603, 7.486], [9.202, 3.588, 12.065], [1.56, 3.396, 7.08], [2.054, 3.38, 8.625], [3.089, 8.044, 9.436], [1.336, 3.817, 11.789], [0.606, 7.465, 10.901], [1.659, 3.553, 16.52], [3.521, 7.677, 13.583], [7.62, 7.162, 7.791], [9.89, 1.242, 5.25], [4.726, 0.668, 8.576], [3.36, 9.283, 13.638], [0.072, 0.477, 18.974], [8.622, 8.436, 7.788], [1.104, 10.196, 10.204], [7.229, 6.767, 9.311], [3.926, 1.842, 9.41], [3.205, 3.501, 15.993], [9.582, 4.357, 9.032], [0.354, 4.46, 6.801], [0.678, 9.05, 11.329], [4.675, 0.869, 5.316], [4.265, 4.461, 6.485], [1.221, 1.25, 10.68], [3.661, 10.243, 5.921], [1.715, 7.18, 9.719], [8.454, 5.859, 7.207], [0.98, 6.521, 12.148], [5.608, 1.663, 7.653], [8.94, 1.222, 10.89], [6.298, 7.531, 6.904], [9.801, 0.53, 16.375], [6.496, 1.594, 24.748], [9.926, 4.98, 21.06], [5.058, 1.592, 23.222], [4.532, 10.271, 16.827], [10.313, 5.088, 23.218], [6.17, 10.341, 22.935], [8.941, 5.087, 24.686], [3.644, 6.848, 22.742], [10.308, 1.592, 23.219], [2.525, 1.588, 20.368], [5.055, 8.594, 23.228], [3.642, 10.346, 22.74], [7.643, 10.341, 24.32], [8.902, 3.332, 22.734], [5.598, 6.831, 20.331], [7.646, 6.84, 24.32], [7.646, 3.337, 24.318], [1.849, 9.648, 14.025], [5.904, 4.138, 16.196], [3.684, 8.598, 24.7], [10.134, 6.501, 16.81], [9.412, 3.047, 18.953], [8.896, 6.842, 22.735], [3.822, 10.304, 20.511], [9.094, 0.04, 20.595], [1.244, 8.593, 24.747], [7.785, 1.581, 20.69], [2.393, 6.842, 24.324], [1.038, 0.69, 14.928], [6.179, 3.341, 22.927], [10.268, 1.64, 21.184], [6.357, 9.604, 16.962], [0.772, 2.437, 19.59], [0.929, 3.34, 22.927], [6.502, 5.088, 24.748], [8.398, 3.516, 20.678], [4.424, 9.986, 14.694], [5.153, 1.614, 15.926], [2.395, 3.34, 24.321], [8.228, 10.028, 18.784], [4.396, 0.301, 18.708], [0.922, 6.842, 22.934], [1.154, 5.079, 16.816], [0.92, 10.343, 22.933], [8.971, 6.77, 20.566], [2.391, 10.343, 24.324], [8.936, 8.592, 24.69], [3.944, 4.675, 18.316], [7.452, 8.265, 18.045], [3.686, 1.593, 24.696], [3.651, 3.339, 22.738], [8.492, 0.262, 12.597], [6.171, 6.843, 22.936], [1.249, 5.09, 24.747], [10.307, 8.593, 23.22], [5.062, 5.09, 23.223], [4.935, 8.657, 21.082], [6.523, 10.206, 12.672], [3.621, 6.883, 19.564], [8.892, 10.343, 22.733], [4.866, 4.955, 21.067], [9.109, 9.362, 13.905], [6.496, 8.591, 24.75], [10.139, 7.07, 14.897], [7.319, 7.934, 20.192], [1.244, 1.596, 24.748], [4.933, 1.777, 21.046], [1.412, 9.62, 18.14], [2.027, 4.072, 20.249], [3.69, 5.091, 24.692], [8.936, 1.587, 24.693], [10.129, 1.295, 13.538], [3.609, 8.423, 17.22], [9.157, 6.998, 18.596], [6.981, 2.046, 18.112], [2.455, 1.707, 13.584], [3.172, 2.682, 12.102], [0.735, 2.697, 15.473], [10.041, 2.836, 10.537], [5.497, 9.178, 11.157], [8.288, 5.481, 16.657], [7.566, 1.694, 13.723], [3.951, 6.102, 15.621], [7.386, 5.282, 20.475], [3.645, 6.474, 17.68], [4.875, 1.764, 11.943], [9.879, 8.62, 21.059], [0.225, 4.7, 13.964], [7.624, 4.654, 14.213], [8.455, 1.298, 17.471], [2.852, 5.13, 13.363], [8.381, 2.994, 15.932], [3.754, 3.294, 20.441], [5.61, 1.119, 13.783], [4.814, 3.115, 13.976], [2.27, 9.367, 19.846], [9.438, 3.148, 13.998], [5.422, 5.894, 13.389], [8.624, 8.242, 16.38]]}, "structure_after_r2SCAN": {"cell_angstrom": [10.5, 10.5, 30.0], "elements": "Si O O Si Si Si Si O O Si Si O Si O O O O O O Si O O Si O O O O Si O Si O Si O O O O O O Si O O O Si O Si O Si Si O Si O Si Si O O Si O O O O O O O Si O Si O O O O O O O O O Hf Hf Hf O O O Hf O Hf O Hf O Hf Hf Hf O O O Hf O O Hf Hf O O Hf Hf O O O Hf O O Hf O O Hf O O O O O Hf Hf O O Hf O O Hf O O Hf Hf O O O O O O O O O O O Hf O O O O O O O O U O Zr Zr O O O O U O O O O U O O U Zr O O Zr O O", "tags": "0001100000110101011101100110010111110111010011111000110111100100101010101212122222122221221121121121212111221112112121221122122221112112112111221111111111111111111111111111", "positions_angstrom": [[0.76, 0.581, 5.943], [4.452, 4.374, 8.109], [8.65, 3.185, 6.832], [1.202, 5.25, 12.873], [7.937, 7.165, 10.723], [4.683, 7.5, 6.643], [5.706, 1.906, 6.036], [0.191, 9.733, 6.65], [2.17, 0.05, 5.291], [8.631, 1.666, 6.243], [3.842, 6.378, 14.04], [4.179, 7.822, 10.537], [9.533, 9.768, 7.792], [1.55, 2.948, 17.921], [4.379, 6.017, 6.03], [7.401, 7.464, 14.131], [1.183, 1.844, 6.868], [2.497, 9.658, 9.583], [7.487, 6.076, 11.862], [7.347, 4.542, 15.887], [5.341, 3.475, 5.771], [5.552, 10.227, 9.533], [4.564, 3.358, 15.571], [3.704, 10.429, 7.546], [3.813, 7.754, 7.999], [3.764, 10.011, 12.248], [9.538, 7.202, 10.473], [9.352, 4.511, 7.436], [2.787, 3.875, 6.132], [8.711, 8.208, 14.784], [4.206, 8.718, 5.652], [6.929, 6.128, 13.373], [10.365, 10.058, 9.142], [2.038, 0.424, 16.621], [5.602, 7.234, 18.329], [0.778, 8.068, 17.569], [7.197, 1.58, 5.493], [3.689, 4.026, 10.637], [3.606, 3.426, 9.122], [7.366, 8.593, 11.2], [8.646, 0.603, 7.486], [9.121, 3.7, 12.056], [1.56, 3.396, 7.08], [2.054, 3.38, 8.625], [3.049, 8.098, 9.411], [1.276, 3.912, 11.84], [0.56, 7.561, 10.877], [1.527, 3.765, 16.537], [3.393, 7.84, 13.59], [7.62, 7.162, 7.791], [9.89, 1.242, 5.25], [4.726, 0.668, 8.576], [3.226, 9.446, 13.66], [-0.107, 0.77, 18.977], [8.622, 8.436, 7.788], [1.092, 10.266, 10.202], [7.213, 6.794, 9.312], [3.935, 1.856, 9.408], [3.07, 3.732, 15.992], [9.582, 4.357, 9.032], [0.354, 4.46, 6.801], [0.674, 9.131, 11.331], [4.675, 0.869, 5.316], [4.265, 4.461, 6.485], [1.205, 1.323, 10.706], [3.661, 10.243, 5.921], [1.652, 7.259, 9.681], [8.454, 5.859, 7.207], [0.933, 6.618, 12.12], [5.608, 1.663, 7.653], [8.882, 1.294, 10.899], [6.298, 7.531, 6.904], [9.674, 0.697, 16.384], [6.255, 1.904, 24.768], [9.705, 5.264, 21.058], [4.817, 1.903, 23.242], [4.346, 10.505, 16.867], [10.073, 5.398, 23.238], [5.93, 10.652, 22.955], [8.7, 5.397, 24.706], [3.404, 7.158, 22.763], [10.067, 1.902, 23.239], [2.323, 1.895, 20.408], [4.815, 8.904, 23.248], [3.402, 10.656, 22.76], [7.403, 10.651, 24.34], [8.662, 3.642, 22.755], [5.378, 7.114, 20.363], [7.405, 7.15, 24.34], [7.406, 3.647, 24.338], [1.721, 9.818, 14.07], [5.765, 4.31, 16.154], [3.444, 8.908, 24.72], [9.96, 6.702, 16.866], [9.219, 3.317, 18.925], [8.655, 7.152, 22.755], [3.612, 10.585, 20.538], [8.905, 0.328, 20.617], [1.003, 8.903, 24.767], [7.598, 1.867, 20.633], [2.153, 7.152, 24.344], [0.895, 0.869, 14.951], [5.938, 3.651, 22.947], [10.057, 1.956, 21.193], [6.178, 9.846, 17.002], [0.553, 2.72, 19.585], [0.689, 3.65, 22.947], [6.261, 5.398, 24.768], [8.196, 3.81, 20.693], [4.293, 10.14, 14.721], [4.98, 1.806, 15.92], [2.154, 3.65, 24.341], [8.081, 10.252, 18.795], [4.186, 0.583, 18.732], [0.682, 7.152, 22.954], [1.004, 5.29, 16.822], [0.68, 10.653, 22.954], [8.758, 7.063, 20.598], [2.15, 10.654, 24.344], [8.696, 8.902, 24.71], [3.784, 4.932, 18.356], [7.258, 8.496, 18.063], [3.446, 1.903, 24.716], [3.411, 3.649, 22.759], [8.38, 0.418, 12.629], [5.93, 7.153, 22.956], [1.009, 5.4, 24.767], [10.067, 8.903, 23.24], [4.822, 5.4, 23.243], [4.718, 8.946, 21.086], [6.414, 10.329, 12.706], [3.377, 7.144, 19.571], [8.652, 10.653, 22.753], [4.622, 5.248, 21.086], [9.013, 9.526, 13.927], [6.256, 8.902, 24.77], [9.982, 7.229, 14.948], [7.093, 8.197, 20.192], [1.003, 1.906, 24.769], [4.721, 2.1, 21.062], [1.249, 9.856, 18.147], [1.808, 4.361, 20.291], [3.449, 5.401, 24.712], [8.696, 1.897, 24.713], [10.005, 1.48, 13.548], [3.371, 8.705, 17.293], [8.955, 7.242, 18.626], [6.827, 2.212, 18.055], [2.357, 1.86, 13.636], [3.067, 2.752, 12.104], [0.602, 2.884, 15.507], [9.981, 2.898, 10.559], [5.397, 9.248, 11.212], [8.139, 5.637, 16.695], [7.433, 1.851, 13.735], [3.863, 6.339, 15.662], [7.157, 5.559, 20.511], [3.438, 6.722, 17.706], [4.758, 1.858, 11.96], [9.65, 8.911, 21.076], [0.123, 4.866, 13.961], [7.522, 4.832, 14.228], [8.35, 1.509, 17.499], [2.767, 5.276, 13.413], [8.242, 3.156, 15.928], [3.525, 3.588, 20.465], [5.505, 1.248, 13.817], [4.657, 3.253, 13.943], [2.061, 9.661, 19.879], [9.326, 3.336, 14.004], [5.31, 6.068, 13.416], [8.421, 8.426, 16.385]]}, "run_times": ["melt and quench of 2 cells with the learned potential PET-MAD, 64 runs (172 atoms): 4,223 to 6,069 s each on 4 vCPUs (AMD EPYC).", "r²SCAN relaxation, 127 runs (172 atoms): 439 to 5,403 s each on 16 vCPUs (AMD EPYC, Intel Xeon).", "HSE06 single point, 4 runs (172 atoms): 706 to 1,193 s each on 16 vCPUs (AMD EPYC, Intel Xeon)."]}